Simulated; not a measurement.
{"formula": "ZnAl2Te2Se2", "space_group": "P1", "property": "dielectric response", "method": {"name": "r²SCAN perturbation theory for the field, and r²SCAN+rVV10 finite displacements for the vibrations, at 0 K", "program": "dft", "known_error": "In our tests against measurements, in r²SCAN, electronic permittivities of main-group and closed-shell compounds were typically 4% too high (65 crystals), and static ones under 20 were 4% off (85, mostly measured at room temperature)."}, "notes": ["The indices and the reflectance, at normal incidence, hold well below the gap and above the vibrations, and the polarisability is by Clausius and Mossotti's relation. A single permittivity is a mean over directions, and the single index and the reflectance follow from the mean electronic permittivity. The principal indices are listed lowest first, and the birefringence is their spread.", "Tensors have x along a and y in the plane of a and b, and a Born tensor is that of the atom at its site's listed position, with a row for each direction of the field. An element's sites are numbered in the structure's order.", "The listed frequencies are harmonic, at Γ and transverse, with each degenerate set given once. Stability away from Γ wasn't calculated.", "The static permittivity is for a cell that keeps its shape, so it leaves out any part from a piezoelectric strain.", "The values leave out spin–orbit coupling.", "The remaining notes are on the crystal's structure and ground state.", "The gap in r²SCAN+rVV10 is typically 20 to 30% too narrow, by our tests.", "With spin–orbit coupling a gap in r²SCAN+rVV10 is usually too narrow, so it needn't be nearer the real one than the gap without."], "structure": {"cell": {"a": 5.733, "b": 5.808, "c": 6.93, "alpha": 113.56, "beta": 114.03, "gamma": 90.07}, "sites": [["Zn", "1a", 0, 0, 0], ["Al", "1a", 0.502, 0.4652, 0.0053], ["Al", "1a", 0.726, 0.2356, 0.5032], ["Te", "1a", 0.1307, 0.6093, 0.7305], ["Te", "1a", 0.8967, 0.8536, 0.275], ["Se", "1a", 0.3724, 0.3689, 0.259], ["Se", "1a", 0.6094, 0.1067, 0.7481]], "relaxed_in": "r²SCAN+rVV10", "starting_structure": "a calculated one from the Open Quantum Materials Database"}, "values": {"static_permittivity": 9.12, "electronic_permittivity": 6.59, "ionic_permittivity": 2.53, "refractive_index": 2.57, "principal_refractive_indices": [2.543, 2.557, 2.603], "birefringence": 0.06, "reflectance_below_the_gap": 0.193, "electronic_polarisability_Å3_per_formula_unit": 29.4, "static_permittivity_tensor": [[8.92, -0.01, 0.09], [-0.01, 9.13, 0.07], [0.09, 0.07, 9.3]], "electronic_permittivity_tensor": [[6.47, -0.01, 0.02], [-0.01, 6.62, -0.11], [0.02, -0.11, 6.69]], "born_charges_e": [{"site": "Zn", "mean": 2.06, "tensor": [[2.15, 0.25, 0.01], [-0.26, 2.19, -0.02], [-0.1, 0.01, 1.84]]}, {"site": "Al1", "mean": 2.47, "tensor": [[2.52, -0.45, 0.01], [0.46, 2.58, -0.03], [0.13, 0.05, 2.3]]}, {"site": "Al2", "mean": 2.48, "tensor": [[2.26, 0.03, -0.01], [-0.05, 2.23, 0.01], [0, 0.02, 2.94]]}, {"site": "Te1", "mean": -1.48, "tensor": [[-1.57, 0.45, -0.37], [0.37, -1.41, -0.36], [-0.4, -0.47, -1.46]]}, {"site": "Te2", "mean": -1.51, "tensor": [[-1.41, -0.37, 0.22], [-0.44, -1.62, -0.44], [0.33, -0.42, -1.52]]}, {"site": "Se1", "mean": -2.0, "tensor": [[-1.91, -0.35, -0.44], [-0.48, -2.06, 0.52], [-0.41, 0.47, -2.04]]}, {"site": "Se2", "mean": -2.01, "tensor": [[-2.05, 0.44, 0.57], [0.4, -1.92, 0.31], [0.45, 0.33, -2.05]]}], "infrared_active_frequencies_cm-1": [72, 74, 91, 102, 105, 121, 123, 158, 176, 182, 186, 202, 290, 314, 318, 341, 345, 364], "permittivity_that_each_adds": [0.08, 0.1, 0.01, 0.01, 0.02, 0.12, 0.0, 0.04, 0.24, 0.11, 0.14, 0.19, 0.49, 0.13, 0.31, 0.17, 0.3, 0.06], "other_optical_frequencies_cm-1": [], "highest_polar_longitudinal_frequency_cm-1": 375}, "ground_state": {"method": "r²SCAN+rVV10", "program": "dft", "energy_above_hull_meV_per_atom": 17, "magnetic_order": "none"}, "notes_on_the_results": {"notes": ["Of the 2.53 that the ions add to the mean permittivity, 0.49 comes from the vibration at 290 cm⁻¹ (kinetic energy 83% Al and 14% Te), 0.31 from that at 318 cm⁻¹ (81% Al and 14% Se) and 0.30 from that at 345 cm⁻¹ (85% Al and 12% Se). The lowest vibration that adds 0.1 or more is at 74 cm⁻¹ (42% Te, 30% Se and 24% Zn), and adds 0.10. The polar vibrations' mean frequency, weighted by what each adds and taken over inverse squares, is 192 cm⁻¹. That leaves out those under 74 cm⁻¹, which together add only 0.08.", "The lowest optical vibration's kinetic energy is 53% Te, 22% Se and 20% Zn, and the highest one's 88% Al."]}, "run_times": {"this_property": ["r²SCAN+rVV10 finite-difference Γ-point phonons with their ground state (7 atoms, 96 k-points): 2.2 min on 16 vCPUs (Intel Xeon).", "r²SCAN DFPT permittivity and Born charges with their ground state (7 atoms, 96 k-points, 180-point k-mesh for the density and further k-points of its own for the field's response): 61 s on 16 vCPUs (AMD EPYC).", "Together these used 51 vCPU-minutes."]}}